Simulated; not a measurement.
{"formula": "CsReBr4", "space_group": "Pbca", "property": "relaxed structure and formation energy", "method": {"name": "r²SCAN+rVV10", "program": "our DFT code"}, "notes": ["A learned potential took the relaxation's first steps, and DFT finished it. No distortion of lower symmetry was looked for, except any that an order of spins or orbitals brings, so the crystal may be unstable against one.", "The values with spin–orbit coupling rest on a further run, with no atom moved and the spins started along c. All the others leave it out. In our tests on six compounds, our DFT code and VASP differed by 0.01 eV per atom on average in the coupling's effect on the formation energy.", "The hull is built from a list of measured and predicted phases of these elements, in the same method. Most of those were relaxed by a learned potential and then loosely by DFT, which in a few left the potential's cell as it was.", "In our tests the cohesive energies of 22 transition metals missed by 0.4 eV per atom on average, and a compound carries its elements' errors in proportion.", "A label such as Br1 counts that element's sites, in the structure's order.", "The formation energy is relative to bcc Cs, hcp Re and solid Br₂.", "Our list of phases has no other structure of this formula, so none was compared.", "Without a U, the gap in r²SCAN+rVV10 of a compound with moments on an open d shell can be several times too narrow.", "The magnetic orders were compared without spin–orbit coupling, which is strong on Re, and can change which is lowest.", "r²SCAN+rVV10 can choose the wrong magnetic order, or give one to a crystal that really has none."], "values": {"formation_energy_eV_per_atom": -1.003, "energy_above_hull_meV_per_atom": 52, "cohesive_energy_eV_per_atom": 3.45, "band_gap_eV": 1.5, "gap_is_direct": false, "least_direct_gap_eV": 1.54, "density_g_per_cm3": 5.24, "volume_Å3_per_atom": 33.76, "magnetic_order": "antiferromagnetic", "kind_of_order_is_decided_in_this_method": true, "net_moment_μB_per_formula_unit": 0.0, "formation_energy_with_spin_orbit_eV_per_atom": -0.989, "band_gap_with_spin_orbit_eV": 1.43, "dimensions_of_bonding": 3, "is_polar": false, "nearest_neighbours_Å": {"Re–Re": 2.24, "Re–Br": 2.48, "Cs–Br": 3.61}, "neighbours": {"Cs": "11 Br at 3.61 to 4.11 Å [1 more Br at 4.77 Å]", "Re": "1 Re at 2.24 Å and 4 Br (1 at 2.48 and 3 at 2.49 Å) [ReBr₄, all to one side, with angles of 85 to 152°]", "Br1": "1 Re at 2.49 Å and 3 Cs (2 at 3.61 and 1 at 3.70 Å)", "Br2": "1 Re at 2.49 Å and 3 Cs (1 at 3.72, 1 at 3.85 and 1 at 4.11 Å)", "Br3": "1 Re at 2.48 Å and 3 Cs (1 at 3.74, 1 at 3.81 and 1 at 3.94 Å)", "Br4": "1 Re at 2.49 Å and 2 Cs at 3.65 and 3.69 Å"}, "lowest_mixture_of_other_formulas": [{"formula": "Cs2ReBr6", "space_group": "Fm-3m", "share_of_atoms": 0.75, "formation_energy_eV_per_atom": -1.277, "structure_is_by_analogy": true}, {"formula": "ReBr3", "space_group": "R-3m", "share_of_atoms": 0.222, "formation_energy_eV_per_atom": -0.439, "structure_is_by_analogy": true}, {"formula": "Re", "share_of_atoms": 0.028}], "energy_above_that_mixture_meV_per_atom": 52}, "measured": ["Measured at an unlisted temperature: a = 10.141 Å, b = 12.625 Å and c = 12.953 Å (Cotton et al., Inorganic Chemistry 9, 2143, 1970; COD 4344220). The relaxed volume is 2.3% smaller. In the measured cell, the relaxed fractional coordinates put every atom within 0.18 Å of its measured place.", "Measured: density 5.11 g/cm³ (single crystal, X-ray density, X-ray diffraction).", "Measured on Cs2Re2Br8 (phase not stated): formation enthalpy -1171 kJ/mol (from heat of oxidation in aqueous bromate, solution calorimetry).", "Measured: volume 34.55 Å³/atom (diffraction)."], "structure": {"cell": {"a": 10.314, "b": 12.296, "c": 12.778}, "sites": [["Cs", "8c", 0.1753, 0.1998, 0.1398], ["Re", "8c", 0.0599, 0.0156, 0.4286], ["Br", "8c", 0.0304, 0.2139, 0.3964], ["Br", "8c", 0.0868, 0.0094, 0.7245], ["Br", "8c", 0.1482, 0.6647, 0.8803], ["Br", "8c", 0.2206, 0.5587, 0.4972]], "relaxed_in": "r²SCAN+rVV10", "before_relaxation": {"source": "a measured one from the Crystallography Open Database", "space_group": "Pbca", "cell": {"a": 10.141, "b": 12.625, "c": 12.953}, "sites": [["Cs", "8c", 0.1608, 0.1928, 0.1359], ["Re", "8c", 0.06, 0.0154, 0.4296], ["Br", "8c", 0.0247, 0.2068, 0.3948], ["Br", "8c", 0.0899, 0.0155, 0.7189], ["Br", "8c", 0.1558, 0.6585, 0.8854], ["Br", "8c", 0.2199, 0.564, 0.4971]]}}, "notes_on_the_results": {"notes": ["The relaxed crystal is itself among the listed phases, one from the Materials Project, and the Materials Project or the COD lists a sample in its space group.", "The band gap is indirect, from Γ to the zone-boundary point k = (0, 0.5, 0). At their nearest, the two edges' k-points lie 0.26 Å⁻¹ apart. The least direct gap lies at a point near k = (0, 0.17, 0). Here k is in the reciprocal axes of the conventional cell."], "on_the_method": {"known_error": "On compounds with a large volume per atom in our tests, it missed measured formation enthalpies by 0.06 eV per atom and volumes by 1.7% on average. Its competing phases and elements may have used any of our builds. Put on one zero, their energies agreed within 0.13 meV per atom in nine of ten, but about one magnetic run in fifty ended in another state."}}, "run_times": {"relaxation_and_ground_state": ["The learned potential PET-MAD, first guess at the structure, which DFT may not use (48 atoms): 12 s on 4 vCPUs (Intel Xeon).", "Our DFT code, r²SCAN+rVV10 single point, 42 runs: from 11 s (48 atoms, 8 k-points, light settings) to 90 s (48 atoms, 36 k-points, spin-polarised) on 16 vCPUs (AMD EPYC), summing to 24 min.", "Our DFT code, r²SCAN+rVV10 relaxation, 5 runs (48 atoms): from 35 s (3×3×3 k-mesh, 5 steps) to 1.7 min (3×3×3 k-mesh, spin-polarised, 7 steps) on 16 vCPUs (AMD EPYC), summing to 6.2 min.", "Our DFT code, r²SCAN+rVV10 relaxation (48 atoms, 3×3×3 k-mesh, spin-polarised, 5 steps): 30 min on 16 vCPUs (AMD EPYC).", "Our DFT code, r²SCAN+rVV10 single point with band energies, 3 runs (48 atoms, spin-polarised): from 40 s (4 k-points, bands at 13 k-points) to 3.5 min (36 k-points, bands at 34 k-points) on 16 vCPUs (AMD EPYC), summing to 5.9 min.", "Our DFT code, r²SCAN+rVV10+SOC single point with band energies (48 atoms, 4 k-points, bands at 13 k-points): 2.1 min on 16 vCPUs (AMD EPYC).", "Together these used 18 vCPU-hours."]}}